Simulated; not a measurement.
{"title": "Os dissolved in Ni₃Si", "series": ["Guests in Ni₃Si, between the sites", "Guests in Ni₃Si, on the Ni site", "Guests in Ni₃Si, on the Si site", "Os in silicides, between the sites", "Os in silicides, on a metal's site", "Os in silicides, on a non-metal's site"], "method": "Plane-wave PAW DFT in our DFT code, in a neutral periodic cell of the ideal crystal, of fixed size, at 0 K, with no zero-point energy or spin–orbit coupling. The learned potential PET-MAD-S 1.6 proposed starting structures, and gives none of the values. r²SCAN relaxed them with quicker settings: a 2×2×2 k-mesh, a smearing of 0.2 eV, coarser grids, larger cores for a host's late metals, and plane waves that fade out around 390 eV. r²SCAN's energies are single points at those structures, on a 7×7×7 mesh (interpolated from a coarser one) with that cutoff at 570 eV and a search for lower electronic and magnetic states, and are extrapolated from a smearing of 0.1 eV to none. PBEsol, RPBE and optB86b-vdW gave single points on the coarse mesh, with spin only where r²SCAN has moments and with those structures stretched to each one's own lattice, and take r²SCAN's correction for the mesh.", "definitions": "A solution energy is that of putting one guest atom in the crystal, and is positive where that costs energy. The guest comes from hexagonal close-packed Os. A removed host atom goes to a reservoir at either of two limits. Each is where the host meets that pure element (face-centred cubic Ni; diamond-cubic Si) or, if that comes first, where the other element's vacancies cost nothing. Each method has its own limits, which are named as in r²SCAN. These are outer bounds, which ignore antisites, the host's other compounds and any that the guest would form. A relaxation volume is by how much the defect would swell a free crystal, from the cell's pressure. The strain energy is roughly what that swelling would take off the solution energy, and hasn't been taken off. A route's highest saddle includes the making of any vacancy, and so is its activation energy in equilibrium, along its easiest direction. Routes and sites that aren't listed aren't compared, and may be lower.", "known_errors": "These solution energies haven't been checked against measurements. Interstitials' barriers in compounds haven't been checked against measurements. In compounds, activation energies were on average 51% off the measured ones, and 9 of 10 were too high. That misses our mark for the values. In tests, a final mesh 1.6 times as dense moved 9 solution energies by 0.03 eV on average (0.9% of their size, and 0.06 eV at most). Cells of twice the size moved 15 solution energies by 0.05 eV on average (1.4% of their size, and 0.19 eV at most). VASP in our DFT code's place moved 9 solution energies by 0.01 eV on average (0.3% of their size, and 0.03 eV at most).", "doubts": ["Some of these results are doubtful; see the notes after them."], "host": {"name": "Ni₃Si", "structure": "Cu₃Au type", "space_group": "Pm-3m (221)", "r²SCAN lattice constants, Å": [3.464, 3.464, 3.464], "r²SCAN bulk modulus, GPa": 240, "supercell": "108 sites, at least 10.39 Å from their images", "formation energy, eV per atom": {"r²SCAN": -0.43, "PBEsol": -0.53, "RPBE": -0.43, "optB86b-vdW": -0.45}, "r²SCAN mean Bader charges, e": {"Ni": -0.16, "Si": 0.47}, "r²SCAN chemical potentials, in eV from the pure elements'": {"Ni-rich": {"Ni": 0.0, "Si": -1.74}, "Si-rich": {"Ni": -0.58, "Si": 0.0}}}, "sites": {"on the Ni site": {"solution energy, eV": {"against pure Ni": {"r²SCAN": 1.26, "PBEsol": 1.41, "RPBE": 1.19, "optB86b-vdW": 1.32}, "Ni-rich": {"r²SCAN": 1.26, "PBEsol": 1.41, "RPBE": 1.19, "optB86b-vdW": 1.32}, "Si-rich": {"r²SCAN": 0.68, "PBEsol": 0.71, "RPBE": 0.62, "optB86b-vdW": 0.71}}, "agreement": "r²SCAN, PBEsol, RPBE and optB86b-vdW put its value against pure Ni from 1.19 to 1.41 eV, a spread of 17% of r²SCAN's value.", "in r²SCAN": {"guest's nearest atoms' distances, Å": {"Si": [2.48, 2.48, 2.48, 2.48], "Ni": [2.52, 2.52, 2.52, 2.52, 2.52, 2.52, 2.52, 2.52]}, "guest's Bader charge, e": -0.86, "guest's Bader volume, Å³": 16.1, "guest's moment, μB": 0.06, "relaxation volume, Å³": 5.8, "those distances in the perfect crystal, Å": {"Si": [2.45, 2.45, 2.45, 2.45], "Ni": [2.45, 2.45, 2.45, 2.45, 2.45, 2.45, 2.45, 2.45]}, "guest's distance from the site, Å": 0.0, "largest move of a host atom, Å": 0.08, "strain energy of the fixed cell, eV": 0.02, "atoms around the guest (x y z from it, Å)": "Si 1.75 -1.75 0.00; Si -1.75 -1.75 0.00; Si 1.75 1.76 0.00; Si -1.75 1.76 0.00; Ni 0.00 -1.75 1.80; Ni -1.75 0.00 1.80; Ni 0.00 1.76 1.80; Ni 0.00 -1.75 -1.81; Ni -1.75 0.00 -1.80; Ni 1.76 0.00 1.80; Ni 0.00 1.76 -1.80; Ni 1.76 0.00 -1.80; Ni 0.00 -3.44 0.00; Ni -3.44 0.00 0.00; Ni 3.44 0.00 0.00; Ni 0.00 3.45 0.00"}}, "on the Si site": {"solution energy, eV": {"against pure Si": {"r²SCAN": 3.14, "PBEsol": 3.38, "RPBE": 2.99, "optB86b-vdW": 3.06}, "Ni-rich": {"r²SCAN": 1.4, "PBEsol": 1.27, "RPBE": 1.28, "optB86b-vdW": 1.25}, "Si-rich": {"r²SCAN": 3.14, "PBEsol": 3.38, "RPBE": 2.99, "optB86b-vdW": 3.06}}, "agreement": "r²SCAN, PBEsol, RPBE and optB86b-vdW put its value against pure Si from 2.99 to 3.38 eV, a spread of 12% of r²SCAN's value.", "in r²SCAN": {"guest's nearest atoms' distances, Å": {"Ni": [2.48, 2.48, 2.48, 2.48, 2.48, 2.48, 2.48, 2.48, 2.48, 2.48, 2.48, 2.48]}, "guest's Bader charge, e": -0.14, "guest's Bader volume, Å³": 14.5, "guest's moment, μB": 0.81, "relaxation volume, Å³": 5.1, "those distances in the perfect crystal, Å": {"Ni": [2.45, 2.45, 2.45, 2.45, 2.45, 2.45, 2.45, 2.45, 2.45, 2.45, 2.45, 2.45]}, "guest's distance from the site, Å": 0.0, "largest move of a host atom, Å": 0.03, "strain energy of the fixed cell, eV": 0.02, "atoms around the guest (x y z from it, Å)": "Ni 1.75 0.00 -1.75; Ni 1.75 1.75 0.00; Ni 1.75 0.00 1.75; Ni 1.75 -1.75 0.00; Ni 0.00 1.75 -1.75; Ni -1.75 0.00 -1.75; Ni 0.00 1.75 1.75; Ni -1.75 1.75 0.00; Ni -1.75 0.00 1.75; Ni -1.75 -1.75 0.00; Ni 0.00 -1.75 -1.75; Ni 0.00 -1.75 1.75; Si 3.47 0.00 0.00; Si 0.00 0.00 3.47; Si -3.47 0.00 0.00; Si 0.00 0.00 -3.47; Si 0.00 -3.47 0.00; Si 0.00 3.47 0.00"}}, "added, as an interstitial": {"solution energy, eV": {"r²SCAN": 4.87, "PBEsol": 4.91, "RPBE": 4.28, "optB86b-vdW": 4.52}, "agreement": "r²SCAN, PBEsol, RPBE and optB86b-vdW put it from 4.28 to 4.91 eV, a spread of 13% of r²SCAN's value.", "in r²SCAN": {"form": "The guest is on a site of Ni, 0.05 Å from its centre. Empty or shared site: Ni (3.4 Å from the guest). An atom of Ni (2.5 Å from the guest) lies off the sites, 2.02 Å from an atom of Ni. An atom of Ni (4.5 Å from the guest) lies off the sites, 2.02 Å from an atom of Ni.", "guest's nearest atoms' distances, Å": {"Ni": [2.47, 2.5, 2.5, 2.54, 2.54, 2.54, 2.54, 2.58, 2.58], "Si": [2.51, 2.51, 2.52, 2.52]}, "guest's Bader charge, e": -0.67, "guest's Bader volume, Å³": 15.6, "guest's moment, μB": 0.0, "relaxation volume, Å³": 23.7, "atoms around the guest (x y z from it, Å)": "Ni -2.47 0.00 0.00; Ni 1.80 0.00 -1.74; Ni 1.80 0.00 1.74; Si 1.81 -1.74 0.00; Si 1.81 1.74 0.00; Si -1.57 -1.96 0.00; Si -1.57 1.96 0.00; Ni 0.08 -1.78 -1.81; Ni 0.08 -1.78 1.81; Ni 0.08 1.78 -1.81; Ni 0.08 1.78 1.81; Ni -1.59 0.00 -2.03; Ni -1.59 0.00 2.03; Ni 0.11 -3.49 0.00; Ni 0.11 3.49 0.00", "strain energy of the fixed cell, eV": 0.38}}}, "compared": {"Ni-rich": {"lowest of these sites": {"r²SCAN": "Ni site", "PBEsol": "Si site", "RPBE": "Ni site", "optB86b-vdW": "Si site"}, "each route's highest saddle over the guest on its lowest site, eV": {"as an interstitial": {"r²SCAN": 4.88, "PBEsol": 4.9, "RPBE": 4.06, "optB86b-vdW": 4.34}, "by Ni vacancies": {"r²SCAN": 2.86, "PBEsol": 3.04, "RPBE": 2.52, "optB86b-vdW": 2.69}}, "lowest of these routes": {"r²SCAN": "by Ni vacancies", "PBEsol": "by Ni vacancies", "RPBE": "by Ni vacancies", "optB86b-vdW": "by Ni vacancies"}}, "Si-rich": {"lowest of these sites": {"r²SCAN": "Ni site", "PBEsol": "Ni site", "RPBE": "Ni site", "optB86b-vdW": "Ni site"}, "each route's highest saddle over the guest on its lowest site, eV": {"as an interstitial": {"r²SCAN": 5.46, "PBEsol": 5.46, "RPBE": 4.63, "optB86b-vdW": 4.88}, "by Ni vacancies": {"r²SCAN": 2.28, "PBEsol": 2.19, "RPBE": 1.95, "optB86b-vdW": 2.02}}, "lowest of these routes": {"r²SCAN": "by Ni vacancies", "PBEsol": "by Ni vacancies", "RPBE": "by Ni vacancies", "optB86b-vdW": "by Ni vacancies"}}}, "notes_on_the_results": {"doubts": ["The route as an interstitial has doubts, which its own record lists."]}, "run_times": ["r²SCAN relaxation of the perfect supercell, in our DFT code (108 atoms): 38 s on 16 vCPUs (AMD EPYC).", "r²SCAN single points at the full cutoff, on the fine mesh with a search for lower electronic states, and on the coarse mesh, in our DFT code, 8 runs (108 to 109 atoms): 39 to 98 s each on one H100.", "single points in PBEsol, RPBE, optB86b-vdW, in our DFT code, 4 runs (108 to 109 atoms): 25 to 60 s each on one H100.", "relaxations of a reference crystal or molecule in each functional, in our DFT code, 8 runs (1 to 8 atoms): 9 to 31 s each on 8 vCPUs (AMD EPYC, AMD EPYC 9755).", "a search for single sites' forms with the learned potential PET-MAD-S 1.6, which only proposes structures, 2 runs (108 atoms): 61 to 104 s each on 4 vCPUs (Intel Xeon).", "r²SCAN relaxations of one site, in our DFT code, 2 runs (108 atoms): 193 to 224 s each on 8 vCPUs (AMD EPYC 9755).", "a search for forms and paths with the learned potential PET-MAD-S 1.6, which only proposes structures (109 atoms): 2,209 s on 8 vCPUs (Intel Xeon).", "a stretch of the search for the lowest path, which is many r²SCAN relaxations and elastic bands, in our DFT code (109 atoms): 1,586 s on one H100."]}